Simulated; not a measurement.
{"formula": "BaNpO2(PO4)·H2O", "space_group": "P2_1/c", "property": "band gap", "method": {"name": "HSE06, without phonons or spin–orbit coupling", "program": "dft", "known_error": "We have no test on such magnets, and in our tests on four magnetic dioxides of actinides HSE06 missed the measured gap by 0.3 eV on average."}, "notes": ["Spin–orbit coupling, which is left out, splits a partly filled f shell, and may change this gap markedly.", "Coordinates of k are in the reciprocal axes of the conventional cell.", "The remaining notes are on the crystal's structure and ground state.", "A partly filled 5f shell has several states in r²SCAN, and a calculation can end in one that is up to 0.1 eV per atom above the lowest, with another gap and another ranking of the magnetic orders.", "The ground state's moments on neptunium are the spins alone, without the orbital moments that spin–orbit coupling brings. The real moments on neptunium, and their order, may be quite different, or they may vanish.", "r²SCAN puts the filled 5f levels of neptunium too high and the empty ones too low, so the real gap may be much wider than r²SCAN's, as it was by 1.5 to 2 eV in our tests of three dioxides.", "r²SCAN can choose the wrong magnetic order, or give one to a crystal that really has none."], "caution": "The crystal's structure or ground state is in some doubt; see the notes after the results.", "values": {"band_gap_eV": 4.09, "gap_type": "indirect", "valence_top_at": "zone-boundary point k = (0.5, 0.5, 0)", "conduction_bottom_at": "zone-boundary point k = (0.5, 0, 0)", "least_direct_gap_eV": 4.13, "least_direct_gap_at": "zone-boundary point k = (0.5, 0.5, 0)", "band_gap_with_spin_orbit_eV": null}, "structure": {"cell": {"a": 6.85, "b": 7.082, "c": 13.221, "beta": 102.56}, "sites": [["Ba", "4e", 0.0718, 0.0576, 0.3537], ["Np", "4e", 0.4724, 0.2303, 0.1788], ["H", "4e", 0.1098, 0.0681, 0.9788], ["H", "4e", 0.1528, 0.5394, 0.3848], ["P", "4e", 0.4166, 0.7149, 0.077], ["O", "4e", 0.0732, 0.0637, 0.904], ["O", "4e", 0.2022, 0.2328, 0.6735], ["O", "4e", 0.2052, 0.6524, 0.0291], ["O", "4e", 0.2497, 0.7041, 0.3048], ["O", "4e", 0.4262, 0.6057, 0.6452], ["O", "4e", 0.4492, 0.2372, 0.5009], ["O", "4e", 0.478, 0.0639, 0.3408]], "relaxed_in": "r²SCAN", "starting_structure": "a calculated one from the Materials Project"}, "ground_state": {"method": "r²SCAN", "program": "dft", "energy_above_hull_meV_per_atom": 0, "band_gap_eV": 1.83, "band_gap_with_spin_orbit_eV": 1.67, "magnetic_order": "antiferromagnetic", "kind_of_order_is_decided_in_this_method": false}, "notes_on_the_results": {"notes": ["HSE06 with spin–orbit coupling isn't set up here for magnets. The change that the coupling makes in r²SCAN would leave a gap of 3.93 eV, but what it does to this partly filled shell there needn't hold in HSE06.", "The remaining notes are on the crystal's structure and ground state.", "The magnetic order is undecided, since the lowest states are too close to rank with confidence.", "The gap depends on the order: in r²SCAN and on the same k-points, another state, with a net moment of 1.0 μB per formula unit, has a gap that is 0.07 eV narrower.", "The ground state's band edges weren't searched for again with spin–orbit coupling, so its gap with that may be too wide."]}, "run_times": {"this_property": ["HSE06 single point with band energies, 2 runs (48 atoms, 12 k-points, bands at 7 k-points, spin-polarised): 19 to 20 min each on 32 vCPUs (AMD EPYC).", "PBEsol+U single point, 2 runs (48 atoms, 4 k-points, spin-polarised): 45 s to 1.7 min each on 4 vCPUs (AMD EPYC).", "PBEsol+U search for the lowest filling of the orbitals (48 atoms, 4 k-points, spin-polarised, light settings): 2.5 min on 4 vCPUs (AMD EPYC).", "Together these used 21 vCPU-hours."]}}